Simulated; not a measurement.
{"formula": "Cu6Zn3Al", "space_group": "P2_1/m", "property": "Bader charges", "method": {"name": "r²SCAN, with Bader's analysis of the density", "program": "our DFT code", "known_error": "In our tests on over 100 crystals, our DFT code's and VASP's mean charges of an element differed by 0.01 e in the median, and by about 0.3 e at most, in perchlorates, where our DFT code's match a calculation with all the electrons."}, "notes": ["Sites are numbered by element in the order of the structure's list, and are given only where an element's atoms differ by 0.05 e or more.", "A Bader charge is not an oxidation state: in a salt it's usually smaller, and in an alloy it also counts how the atoms share the space.", "Our own script averages the atoms' charges, and gives any maximum of the density on a bond between two like atoms of a non-metal or metalloid to those atoms.", "Electrons between the atoms, as in an electride, count as an atom's unless the density has a maximum there."], "caution": "The crystal's structure or ground state is in some doubt; see the notes after the results.", "structure": {"cell": {"a": 7.889, "b": 3.776, "c": 8.292, "beta": 94.13}, "sites": [["Cu", "2e", 0.0502, 0.25, 0.4028], ["Cu", "2e", 0.1511, 0.25, 0.701], ["Cu", "2e", 0.2472, 0.25, 1.0005], ["Cu", "2e", 0.4495, 0.25, 0.5995], ["Cu", "2e", 0.6481, 0.25, 0.2004], ["Cu", "2e", 0.8525, 0.25, 0.8015], ["Zn", "2e", 0.3487, 0.25, 0.3013], ["Zn", "2e", 0.5487, 0.25, 0.8988], ["Zn", "2e", 0.7529, 0.25, 0.4956], ["Al", "2e", 0.9455, 0.25, 0.1096]], "relaxed_in": "r²SCAN", "starting_structure": "a calculated one from the Alexandria database"}, "values": {"mean_charges_e": {"Cu": -0.33, "Zn": 0.17, "Al": 1.5}, "charges_of_unlike_sites_e": {"Cu1": -0.25, "Cu2": -0.25, "Cu3": -0.55, "Cu4": -0.14, "Cu5": -0.27, "Cu6": -0.56}, "mean_basin_volumes_Å3": {"Cu": 13.2, "Zn": 12.2, "Al": 7.7}}, "ground_state": {"method": "r²SCAN", "program": "our DFT code", "energy_above_hull_meV_per_atom": 18, "magnetic_order": "none"}, "notes_on_the_results": {"notes": ["The remaining notes are on the crystal's structure and ground state.", "Started from a learned potential's guess instead, DFT relaxes the crystal into another form, with space group P2_1/m and 12.30 Å³ per atom, which is 6 meV per atom lower, and which the energy above the hull doesn't count."]}, "run_times": {"this_property": ["Our DFT code, r²SCAN single point with Bader charges (20 atoms, 378 k-points): 30 s on 16 vCPUs (AMD EPYC)."]}}